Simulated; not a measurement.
{"formula": "Ni6GeB2", "space_group": "Immm", "property": "Bader charges", "method": {"name": "r²SCAN, with Bader's analysis of the density", "program": "our DFT code", "known_error": "In our tests on over 100 crystals, our DFT code's and VASP's mean charges of an element differed by 0.01 e in the median, and by about 0.3 e at most, in perchlorates, where our DFT code's match a calculation with all the electrons."}, "notes": ["Sites are numbered by element in the order of the structure's list, and are given only where an element's atoms differ by 0.05 e or more.", "A Bader charge is not an oxidation state: in a salt it's usually smaller, and in an alloy it also counts how the atoms share the space.", "Our own script averages the atoms' charges, and gives any maximum of the density on a bond between two like atoms of a non-metal or metalloid to those atoms.", "Electrons between the atoms, as in an electride, count as an atom's unless the density has a maximum there."], "values": {"mean_charges_e": {"Ni": 0.05, "Ge": 0.15, "B": -0.23}, "charges_of_unlike_sites_e": {"Ni1": -0.01, "Ni2": 0.07, "Ni3": 0.09, "Ge1": 0.3, "Ge2": 0.0}, "mean_basin_volumes_Å3": {"Ni": 10.2, "Ge": 12.0, "B": 6.9}}, "structure": {"cell": {"a": 6.68, "b": 6.86, "c": 7.583}, "sites": [["Ni", "8l", 0, 0.2039, 0.2408], ["Ni", "8m", 0.3113, 0, 0.327], ["Ni", "8n", 0.2962, 0.1885, 0], ["Ge", "2a", 0, 0, 0], ["Ge", "2c", 0.5, 0.5, 0], ["B", "4g", 0, 0.352, 0], ["B", "4j", 0.5, 0, 0.1202]], "relaxed_in": "r²SCAN", "starting_structure": "a calculated one from the Alexandria database"}, "ground_state": {"method": "r²SCAN", "program": "our DFT code", "energy_above_hull_meV_per_atom": 45, "magnetic_order": "none"}, "run_times": {"this_property": ["Our DFT code, r²SCAN single point with Bader charges (18 atoms, 8×8×8 k-mesh): 44 s on 16 vCPUs (Intel Xeon)."]}}